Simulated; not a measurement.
{"formula": "AmIBr", "space_group": "Pnma", "property": "relaxed structure and formation energy", "method": {"name": "r²SCAN+rVV10", "program": "dft", "known_error": "On compounds of Pa to Cm in our tests, with or without rVV10, it missed over 50 measured formation enthalpies by 0.07 to 0.08 eV per atom and 147 volumes by 2.2% on average."}, "notes": ["DFT took every step of the relaxation. No distortion of lower symmetry was looked for, except any that an order of spins or orbitals brings, so the crystal may be unstable against one.", "The values with spin–orbit coupling rest on a further run, with no atom moved and the spins started along c. All the others leave it out. With Pa to Cm we haven't tested the coupling's effect on the formation energy against measurement, and it can differ much between functionals and between programs.", "The hull is built from a list of measured and predicted phases of these elements, in the same method. Most of those were relaxed by a learned potential and then loosely by DFT, which in a few left the potential's cell as it was.", "In our tests the cohesive energies of Th to Cm missed by up to 1 eV per atom.", "The density takes Am's mass number as 243.", "Nearly all the compounds of Am from which the hull is built are copies of like elements' compounds, so a missing competing phase is likelier than usual.", "In our tests against measurement, r²SCAN bound trivalent americium too weakly, by about 0.8 eV for each Am atom, and tetravalent by 0.4. So it can make americium divalent where it really isn't.", "Americium has no stable isotope, so this crystal is radioactive.", "Its two gaps alone don't show whether spin–orbit coupling has inverted the bands.", "With spin–orbit coupling a gap in r²SCAN+rVV10 is usually too narrow, unless the bands are inverted, so it needn't be nearer the real one than the gap without.", "r²SCAN+rVV10 can choose the wrong magnetic order, or give one to a crystal that really has none."], "structure": {"cell": {"a": 8.286, "b": 4.713, "c": 9.659}, "sites": [["Am", "4c", 0.2283, 0.25, 0.1304], ["I", "4c", 0.4723, 0.25, 0.8332], ["Br", "4c", 0.3562, 0.25, 0.436]], "relaxed_in": "r²SCAN+rVV10", "before_relaxation": {"source": "a guess, made by putting other elements into another crystal's structure, with its cell estimated from like compounds, by learned potentials and a fit to DFT's volumes", "space_group": "Pnma", "cell": {"a": 8.454, "b": 4.809, "c": 9.801}, "sites": [["Am", "4c", 0.226, 0.25, 0.1281], ["I", "4c", 0.4742, 0.25, 0.832], ["Br", "4c", 0.356, 0.25, 0.4356]]}}, "values": {"formation_energy_eV_per_atom": -1.893, "energy_above_hull_meV_per_atom": 0, "cohesive_energy_eV_per_atom": 3.75, "band_gap_eV": 0.92, "gap_is_direct": false, "least_direct_gap_eV": 0.95, "density_g_per_cm3": 7.92, "volume_Å3_per_atom": 31.43, "magnetic_order": "ferromagnetic", "kind_of_order_is_decided_in_this_method": true, "net_moment_μB_per_formula_unit": 7.0, "formation_energy_with_spin_orbit_eV_per_atom": -1.802, "band_gap_with_spin_orbit_eV": 0.39, "dimensions_of_bonding": 3, "is_polar": false, "nearest_neighbours_Å": {"Am–Br": 3.09, "Am–I": 3.44}, "neighbours": {"Am": "4 Br (2 at 3.09, 1 at 3.14 and 1 at 3.15 Å) and 5 I (2 at 3.44, 2 at 3.49 and 1 at 3.51 Å)", "I": "5 Am (2 at 3.44, 2 at 3.49 and 1 at 3.51 Å)", "Br": "4 Am (2 at 3.09, 1 at 3.14 and 1 at 3.15 Å)"}, "lowest_mixture_of_other_formulas": [{"formula": "AmBr2", "space_group": "P4/n", "share_of_atoms": 0.5, "formation_energy_eV_per_atom": -2.084, "structure_is_by_analogy": true}, {"formula": "AmI2", "space_group": "Pnma", "share_of_atoms": 0.5, "formation_energy_eV_per_atom": -1.626, "structure_is_by_analogy": true}], "energy_above_that_mixture_meV_per_atom": -39}, "notes_on_the_results": {"notes": ["Through its 5 I and 4 Br, Am shares faces with 4 Am, edges with 8 Am, and corners with 4 Am.", "The formation energy is relative to double hcp Am (antiferromagnetic in r²SCAN+rVV10, unlike the real metal), solid I₂ and solid Br₂.", "The AmI₂ in the mixture lies 5 meV per atom below a measured form, which is in space group P2_1/c (COD 4031505).", "Another structure of this formula, one built by analogy with a form of EuIBr, in space group P3m1, lies 84 meV per atom above the crystal.", "The relaxed crystal is itself among the listed phases, one built by analogy with a form of EuIBr.", "The band gap is indirect, from the zone-boundary point k = (0.5, 0, 0) to Γ. Both edges of the gap belong to the majority spin. The least direct gap within one spin lies at Γ. r²SCAN puts the filled 5f levels of americium too high and the empty ones too low, so the real gap may be much wider than r²SCAN's, as it was by 1.5 to 2 eV in our tests of three dioxides. Here k is in the reciprocal axes of the conventional cell."]}, "run_times": {"relaxation_and_ground_state": ["r²SCAN+rVV10 single point, 5 runs (12 atoms, spin-polarised): from 64 s (24 k-points) to 1.8 min (54 k-points, light settings) on 4 vCPUs (Intel Xeon), summing to 7.6 min.", "r²SCAN+rVV10 single point, 14 runs (spin-polarised): from 21 s (24 atoms, 24 k-points, light settings) to 12 min (48 atoms, 28 k-points) on 16 vCPUs, summing to 22 min.", "r²SCAN+rVV10 relaxation, 2 runs (12 atoms, spin-polarised): 58 s (54 k-points, 2 steps) and 84 s (24 k-points, 4 steps) on 16 vCPUs (Intel Xeon).", "r²SCAN+rVV10 single point with band energies, 3 runs (12 atoms, spin-polarised): from 44 s (32 k-points, bands at 16 k-points) to 2.0 min (112 k-points, bands at 87 k-points) on 16 vCPUs (Intel Xeon), summing to 3.7 min.", "r²SCAN+rVV10+SOC single point with band energies, 2 runs (12 atoms, 32 k-points): 4.2 min (bands at 16 k-points) and 19 min (with a search for the band edges over many further k-points) on 16 vCPUs (Intel Xeon).", "Together these used 14 vCPU-hours."]}}